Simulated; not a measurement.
{"formula": "LiCeBiS4", "space_group": "Imma", "property": "electric field gradients and quadrupole couplings", "method": {"name": "r²SCAN+rVV10", "program": "dft", "known_error": "In our tests on 74 crystals, 83 quadrupole couplings of various elements lay typically 10% from the measured ones, and within 25% four times in five, though small ones can be far off."}, "notes": ["The gradients are for atoms at rest. Vzz is the tensor's principal value of largest size. A coupling is the size of eQVzz/h, for the isotope's tabulated quadrupole moment Q (Stone, IAEA, INDC(NDS)-0833, 2021, and for Bi arXiv:2503.19488). A site's number counts its element's sites in the structure's order. The gradients are calculated with harder PAW data than usual, which can change the gradients at elements other than Bi by about a tenth.", "Spin–orbit coupling is left out, which can move the gradients at and beside Ce and Bi. In our tests it moved some heavy elements' by next to nothing, and Bi's in Bi₂Se₃ by over half.", "The remaining notes are on the crystal's structure and ground state.", "r²SCAN leaves the 4f electron of trivalent Ce at the Fermi level, which can make an insulator a metal. A partly filled 4f shell has several states in r²SCAN, and a calculation can end in one that is up to 0.1 eV per atom above the lowest.", "With spin–orbit coupling a gap in r²SCAN+rVV10 is usually too narrow, so it needn't be nearer the real one than the gap without."], "caution": "Some of these results are doubtful; see the notes after them.", "values": {"sites": {"Li": {"Vzz_1e21_V_per_m2": -0.01, "asymmetry": 0.83, "isotope": "7Li", "quadrupole_coupling_size_MHz": 0.0098, "highest_NQR_line_MHz": 0.0054}, "Ce": {"Vzz_1e21_V_per_m2": 5.73, "asymmetry": 0.31}, "Bi": {"Vzz_1e21_V_per_m2": 6.42, "asymmetry": 0.92, "Vzz_axis": "at 24° to its shortest bond (to S)", "isotope": "209Bi", "quadrupole_coupling_size_MHz": 65.6, "highest_NQR_line_MHz": 10.1}, "S1": {"Vzz_1e21_V_per_m2": -5.62, "asymmetry": 0.16, "isotope": "33S", "quadrupole_coupling_size_MHz": 9.42, "highest_NQR_line_MHz": 4.73}, "S2": {"Vzz_1e21_V_per_m2": 5.35, "asymmetry": 0.18, "isotope": "33S", "quadrupole_coupling_size_MHz": 8.98, "highest_NQR_line_MHz": 4.52}}}, "structure": {"cell": {"a": 7.891, "b": 8.119, "c": 11.293}, "sites": [["Li", "4e", 0, 0.25, 0.6276], ["Ce", "4a", 0, 0, 0], ["Bi", "4c", 0.25, 0.25, 0.25], ["S", "8h", 0, 0.0047, 0.2394], ["S", "8i", 0.2339, 0.25, 0.002]], "relaxed_in": "r²SCAN+rVV10", "starting_structure": "a calculated one from the Alexandria database"}, "ground_state": {"method": "r²SCAN+rVV10", "program": "dft", "energy_above_hull_meV_per_atom": 59, "magnetic_order": "none"}, "notes_on_the_results": {"notes": ["By Löwdin's projections, Bi's p orbital along the axis of Vzz holds 0.69 electrons, and the two across it 0.72 each on average. These counts move charge from anions to cations, so they compare only between sites with like neighbours, and to about 0.03 electron. In our tests an imbalance of under 0.2 electron followed the gradient poorly.", "Where the asymmetry is near 1, Vzz's sign and axis say little.", "The remaining notes are on the crystal's structure and ground state.", "Spin–orbit coupling narrows the gap in r²SCAN+rVV10 little, if at all. In our tests on such compounds of Pb, Bi or Po, that gap was typically 20 to 30% narrower than HSE06's, which may itself be too wide.", "Its Ce comes out tetravalent, with no moment, which is doubtful in a compound without N, O, F or Cl: in our tests Ce was trivalent in all 30 such compounds that had a gap and a measured structure, though most of their formulas ask for that. So the real crystal, if it exists, may have moments on Ce, and then a narrower gap or none, whatever the method's usual error."]}, "run_times": {"this_property": ["r²SCAN+rVV10 single point with electric field gradients (14 atoms, 5×5×5 k-mesh, 800 eV cutoff): 3.4 min on 4 vCPUs (Intel Xeon).", "r²SCAN+rVV10 single point (14 atoms, 5×5×5 k-mesh): 79 s on 4 vCPUs (Intel Xeon).", "Together these used 19 vCPU-minutes."]}}